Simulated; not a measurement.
{"formula": "Cd3BeTe4", "space_group": "P-43m", "property": "large polarons", "method": {"name": "r²SCAN+rVV10, by Fröhlich's model and Feynman's solution of it, from the band masses, the Born charges and the vibrations at Γ, with the response to a field in r²SCAN", "program": "dft", "known_error": "In our tests on six simple semiconductors and halides, the electrons' coupling lay within 20% of the value that follows from measurements in five (listed by Devreese, arXiv:cond-mat/0004497) and was half of it in CuCl (whose measured phonon we took from memory), and holes, edges of d or f bands and compounds of Pb, Bi or Po weren't tested."}, "notes": ["Spin–orbit coupling is left out. Where an edge is made of the levels of Te, other than s levels, it can change that carrier's mass severalfold, and the other values change with the mass.", "Masses are in electron masses, at the polar phonons' energy from each band edge, and α is the Fröhlich coupling. The model leaves out short-range forces, which can trap a carrier whatever its α.", "The remaining notes are on the crystal's structure and ground state.", "The gap in r²SCAN+rVV10 is typically 20 to 30% too narrow, by our tests.", "With spin–orbit coupling a gap in r²SCAN+rVV10 is usually too narrow, so it needn't be nearer the real one than the gap without."], "values": {"electron_frohlich_coupling": 0.337, "electron_polaron_binding_meV": 7.7, "electron_polaron_mass_m_e": 0.14, "hole_frohlich_coupling": 0.886, "hole_polaron_binding_meV": 20, "hole_polaron_mass_m_e": 0.89, "mean_longitudinal_polar_phonon_meV": 23}, "structure": {"cell": {"a": 6.294}, "sites": [["Cd", "3c", 0, 0.5, 0.5], ["Be", "1a", 0, 0, 0], ["Te", "4e", 0.2278, 0.2278, 0.2278]], "relaxed_in": "r²SCAN+rVV10", "starting_structure": "a calculated one, made by putting other elements into a structure from the Materials Project or the Crystallography Open Database and relaxing it with the learned potential PET-OMat"}, "ground_state": {"method": "r²SCAN+rVV10", "program": "dft", "energy_above_hull_meV_per_atom": 30, "magnetic_order": "none"}, "notes_on_the_results": {"notes": ["ε∞ is 7.42 and ε₀ is 10.2, and 1/ε∞ − 1/ε₀, as a mean over directions, is 0.0372. The longitudinal polar modes that screen most lie between 20 and 50 meV.", "Electrons, at Γ: the conductivity mass is 0.13, and α uses ⟨√m⟩² = 0.13. Summed over the polar modes, α is 0.34, and with a mean phonon of 23 meV the length √(ħ/2mω) is 36.3 Å. The polaron is bound by 7.7 meV, and its mass is 0.14.", "Holes, at Γ: the conductivity mass is 0.76, and α uses ⟨√m⟩² = 0.88, over 3 bands. Summed over the polar modes, α is 0.89, and with a mean phonon of 23 meV the length √(ħ/2mω) is 13.8 Å. The polaron is bound by 20.2 meV, and its mass is 0.89. By direction and band, the masses run from about 0.11 to 5.9 or more, so one mass stands for them only roughly. The band is no ellipsoid, and by a rough estimate its warping could change the polaron's mass by a tenth to a fifth.", "Each band within 0.12 eV of an edge is calculated out to 0.4 Å⁻¹ from it, and interpolated smoothly between the calculated directions. The conductivity mass is from the carriers' mean squared speed in those bands, by Boltzmann's weights. Their kT is set to two fifths of the phonons' energy, so that a parabolic band's current would be carried at that energy.", "For the coupling and the range of masses, a band is taken as a parabola in each direction, which understates α and the polaron's mass where it flattens further out. Where it doesn't reach the phonons' energy, the parabola is fitted where it comes nearest to that, and is rough. In the coupling, a split-off band counts by its Boltzmann factor at 300 K, or is left out if it's over 0.04 eV away and flat in some direction. A polaron's mass is the conductivity mass times the factor that Feynman's whole solution gives for the ellipsoid that best fits its band."]}, "run_times": {"this_property": ["r²SCAN+rVV10 finite-difference Γ-point phonons with their ground state (8 atoms, 54 k-points): 16 s on 16 vCPUs (AMD EPYC 9R45).", "r²SCAN DFPT permittivity and Born charges with their ground state (8 atoms, 54 k-points, further k-points of its own for the field's response): 75 s on 4 vCPUs (Intel Xeon 6975P-C).", "r²SCAN+rVV10 single point with band energies, 3 runs (8 atoms, 54 k-points): from 9 s (bands at 4 k-points) to 44 s (bands at 169 k-points) on 4 vCPUs, summing to 73 s.", "Together these used 14 vCPU-minutes."]}}